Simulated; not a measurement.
{"formula": "Gd3Si2S8Br", "space_group": "C2/c", "property": "magnetic ordering temperature, exchange couplings and magnons", "method": {"name": "r²SCAN fit to collinear orders' energies, with a classical Monte Carlo", "program": "The DFT code and UppASD 6.0.2", "known_error": "Our tests had too few crystals with such spins to give its error."}, "notes": ["These values belong to the calculated collinear order, which may well not be the real one, and another order would have others.", "The couplings are from the energies of collinear orders, with the relaxed crystal held. 23 runs were made, in cells of up to 56 atoms. The k-meshes have 12 to 18 points.", "The model leaves out anisotropy, which can hold a collinear order against a small gain.", "The Curie–Weiss temperature is much rougher than an ordering temperature, and can have the wrong sign where couplings compete.", "A coupling's neighbours are the number of such pairs that an atom of its first site has, on average.", "With the same couplings, quantum spins S would have mean-field and Curie–Weiss temperatures (S + 1)/S times as large as these classical ones.", "The model leaves out the spins' dipolar energy, which matters where they order at a few kelvin.", "An element's sites are numbered as they come in the structure.", "The remaining notes are on the crystal's structure and ground state.", "The gap in r²SCAN is typically 20 to 30% too narrow, by our tests.", "r²SCAN can choose the wrong magnetic order, or give one to a crystal that really has none."], "caution": "Some of these results are doubtful; see the notes after them.", "structure": {"cell": {"a": 15.744, "b": 7.526, "c": 10.809, "beta": 100.19}, "sites": [["Gd", "4e", 0, 0.1335, 0.25], ["Gd", "8f", 0.2011, 0.3747, 0.6801], ["Si", "8f", 0.1569, 0.0372, 0.0227], ["S", "8f", 0.0678, 0.1693, 0.5315], ["S", "8f", 0.1421, 0.2559, 0.1398], ["S", "8f", 0.1442, 0.0959, 0.8293], ["S", "8f", 0.2175, 0.4352, 0.4121], ["Br", "4e", 0, 0.5139, 0.25]], "relaxed_in": "r²SCAN", "starting_structure": "a measured one from the Crystallography Open Database"}, "values": {"neel_temperature_K": null, "mean_field_temperature_K": null, "curie_weiss_temperature_K": 2.3, "model_keeps_the_order": false, "magnon_bandwidth_meV": null, "mean_spins_with_what_they_induce_μB": {"Gd1": 7.0, "Gd2": 7.0}, "chief_couplings": [{"pair": "Gd2–Gd2", "distance_Å": 4.24, "neighbours": 2, "spins": "parallel", "J_meV": -0.12}, {"pair": "Gd2–Gd2", "distance_Å": 4.81, "neighbours": 1, "spins": "opposed", "J_meV": 0.28}, {"pair": "Gd2–Gd2", "distance_Å": 5.72, "neighbours": 2, "spins": "opposed", "J_meV": -0.21}, {"pair": "Gd2–Gd2", "distance_Å": 7.08, "neighbours": 1, "spins": "opposed", "J_meV": -0.06}, {"pair": "Gd2–Gd2", "distance_Å": 7.18, "neighbours": 1, "spins": "opposed", "J_meV": -0.06}, {"pair": "Gd2–Gd2", "distance_Å": 7.53, "neighbours": 2, "spins": "parallel", "J_meV": 0.02}, {"pair": "Gd1–Gd2", "distance_Å": 4.63, "neighbours": 2, "spins": "parallel", "J_meV": 0.29}, {"pair": "Gd1–Gd2", "distance_Å": 5.01, "neighbours": 2, "spins": "parallel", "J_meV": 0.24}, {"pair": "Gd1–Gd2", "distance_Å": 5.11, "neighbours": 2, "spins": "parallel", "J_meV": 0.18}, {"pair": "Gd1–Gd2", "distance_Å": 5.45, "neighbours": 2, "spins": "opposed", "J_meV": 0.04}, {"pair": "Gd1–Gd2", "distance_Å": 7.32, "neighbours": 2, "spins": "opposed", "J_meV": -0.03}, {"pair": "Gd1–Gd1", "distance_Å": 5.77, "neighbours": 2, "spins": "opposed", "J_meV": -0.06}, {"pair": "Gd1–Gd1", "distance_Å": 7.53, "neighbours": 2, "spins": "parallel", "J_meV": -0.03}]}, "ground_state": {"method": "r²SCAN", "program": "dft", "energy_above_hull_meV_per_atom": 4, "magnetic_order": "antiferromagnetic", "kind_of_order_is_decided_in_this_method": false}, "notes_on_the_results": {"notes": ["They are fitted to E = −Σ J e·e over pairs of unit vectors, so a positive J favours parallel spins. There are 16 couplings, out to 7.5 Å, which take in those of longer bonds. Of the couplings, 3 are too small to tell from none, and taken as none. The fit misses the energies by 0.01 meV per spin, where those energies span 1.2 meV per spin.", "All of one atom's couplings add up to: Gd1 +1.46, Gd2 +0.76 meV. In such a sum each counts as positive where it favours this order. In the model, parallel spins lie 0.20 meV per spin above this order, with the structure held.", "Cooled in UppASD, the model ends in a spiral or canted state, 0.03 meV per spin below this order. That gain is 5.0% of the cooled state's energy. In that state the Gd2–Gd2 pairs at 4.24 Å that are parallel in this order have a mean cosine of +0.24, and the Gd2–Gd2 pairs at 4.81 Å that are opposed in this order have a mean cosine of +0.24.", "In a classical Monte Carlo (UppASD) the cooled state orders at 2.0 K, against 4.1 K in mean field. Since that state isn't the collinear order that was calculated, neither of its temperatures is given as a value.", "The remaining notes are on the crystal's structure and ground state.", "The magnetic order is undecided, since the lowest states are too close to rank with confidence."]}, "run_times": {"this_property": ["r²SCAN single point, 23 runs (spin-polarised): from 13 s (28 atoms, 18 k-points) to 72 s (56 atoms, 12 k-points) on 16 vCPUs (AMD EPYC), summing to 12 min.", "UppASD, classical Heisenberg Monte Carlo temperature scan with the model's ground state (6 spins and 42 couplings per cell, supercells of some thousands of spins): 28 s on 16 vCPUs (Intel Xeon).", "Together these used 3.3 vCPU-hours."]}}